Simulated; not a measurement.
{"formula": "V2O4F", "space_group": "Cc", "property": "magnetic ordering temperature, exchange couplings and magnons", "method": {"name": "r²SCAN+U (U = 1 eV on V) fit to collinear orders' energies, with a classical Monte Carlo", "program": "The DFT code and UppASD 6.0.2", "known_error": "On oxides and fluorides with a U it was mostly too low, and came within a quarter of the measured ordering temperature for 7 of 9 in our first test but only 1 of 11 in a second, where it gave 0.1 to 2 times the measured one, and it was far too high for a ferromagnetic iodide."}, "notes": ["These values belong to the calculated collinear order, which may well not be the real one, and another order would have others.", "The couplings are from the energies of collinear orders, with the relaxed crystal held. 15 runs were made, in cells of up to 28 atoms. The k-meshes have 24 to 48 points.", "The model leaves out anisotropy, which can hold a collinear order against a small gain.", "The Curie–Weiss temperature is much rougher than an ordering temperature, and can have the wrong sign where couplings compete.", "A coupling's neighbours are the number of such pairs that an atom of its first site has, on average.", "With the same couplings, quantum spins S would have mean-field and Curie–Weiss temperatures (S + 1)/S times as large as these classical ones.", "With a U the couplings and magnons may still be too strong. Classical spins order too low, which can hide that in the temperature.", "An element's sites are numbered as they come in the structure.", "The remaining notes are on the crystal's structure and ground state.", "r²SCAN+U can choose the wrong magnetic order, or give one to a crystal that really has none.", "A U can give moments to a compound with one d electron that really has none, as it does the metal SrVO₃, and VO₂, whose ions really pair."], "caution": "Some of these results are doubtful; see the notes after them.", "values": {"neel_temperature_K": null, "mean_field_temperature_K": null, "curie_weiss_temperature_K": -6.3, "model_keeps_the_order": false, "magnon_bandwidth_meV": null, "mean_spins_with_what_they_induce_μB": {"V1": 1.0}, "chief_couplings": [{"pair": "V1–V1", "distance_Å": 3.63, "neighbours": 2, "spins": "parallel", "J_meV": 0.52}, {"pair": "V1–V1", "distance_Å": 5.49, "neighbours": 2, "spins": "half opposed", "J_meV": 0.66}, {"pair": "V1–V1", "distance_Å": 5.57, "neighbours": 2, "spins": "half opposed", "J_meV": 0.6}, {"pair": "V1–V1", "distance_Å": 6.4, "neighbours": 2, "spins": "opposed", "J_meV": -2.6}]}, "structure": {"cell": {"a": 6.966, "b": 8.7, "c": 7.202, "beta": 114.46}, "sites": [["V", "4a", 0, 0.0245, 0], ["V", "4a", 0.004, 0.3373, 0.728], ["O", "4a", 0.0051, 0.0544, 0.2252], ["O", "4a", 0.2085, 0.4473, 0.8687], ["O", "4a", 0.3005, 0.0581, 0.0699], ["O", "4a", 0.4285, 0.2789, 0.3713], ["F", "4a", 0.0853, 0.2072, 0.5765]], "relaxed_in": "r²SCAN+U (U = 1 eV on V)", "starting_structure": "a calculated one from the Alexandria database"}, "ground_state": {"method": "r²SCAN+U", "program": "dft", "energy_above_hull_meV_per_atom": 61, "magnetic_order": "antiferromagnetic"}, "notes_on_the_results": {"notes": ["They are fitted to E = −Σ J e·e over pairs of unit vectors, so a positive J favours parallel spins. There are 7 couplings, out to 7.0 Å, which take in those of longer bonds. Of the couplings, 3 are too small to tell from none, and taken as none. The fit misses the energies by 0.02 meV per spin, where those energies span 6.4 meV per spin.", "All of one atom's couplings add up to: V1 +6.23 meV. In such a sum each counts as positive where it favours this order. In the model, parallel spins lie 3.9 meV per spin above this order, with the structure held.", "Cooled in UppASD, the model ends in a spiral or canted state, 0.07 meV per spin below this order. That gain is 2.3% of the cooled state's energy. In that state the V1–V1 pairs at 5.49 Å that are opposed in this order have a mean cosine of +0.24, and the V1–V1 pairs at 5.57 Å that are opposed in this order have a mean cosine of +0.25.", "In a classical Monte Carlo (UppASD) the cooled state orders at 9.3 K, against 25 K in mean field. Since that state isn't the collinear order that was calculated, neither of its temperatures is given as a value."]}, "run_times": {"this_property": ["r²SCAN+U single point, 13 runs (28 atoms, spin-polarised): from 14 s to 22 s (both of those: 24 k-points) on 16 vCPUs (AMD EPYC), summing to 3.9 min.", "r²SCAN+U single point, 2 runs (14 atoms, 48 k-points, spin-polarised): 32 s each on 4 vCPUs (AMD EPYC).", "UppASD, classical Heisenberg Monte Carlo temperature scan with the model's ground state (4 spins and 16 couplings per cell, supercells of some thousands of spins): 16 s on 16 vCPUs (Intel Xeon).", "Together these used 71 vCPU-minutes."]}}